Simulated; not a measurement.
{"formula": "Rb2EuF4", "space_group": "I4/mmm", "property": "magnetic ground state among collinear orders", "method": {"name": "r²SCAN", "program": "dft", "known_error": "On compounds whose moments are Eu's in our tests, it told rightly whether a magnet has a net moment or is an antiferromagnet in 40 of 65, gave a net moment to 25 of the 51 antiferromagnets, and gave moments to all 6 that have no magnetic order. Its competing phases and elements may have used any of our builds. Put on one zero, their energies agreed within 0.13 meV per atom in nine of ten, but about one magnetic run in fifty ended in another state."}, "notes": ["The moments are spins alone, and a site's is that within a sphere whose radius is about 0.4 of its atom's shortest bond.", "The polarisation is averaged over about 0.1 eV.", "r²SCAN can make the volume of a compound of divalent Eu 5% too small.", "r²SCAN can choose the wrong magnetic order in a metal."], "caution": "Some of these results are doubtful; see the notes after them.", "structure": {"cell": {"a": 4.705, "c": 14.268}, "sites": [["Rb", "4e", 0, 0, 0.3525], ["Eu", "2a", 0, 0, 0], ["F", "4c", 0, 0.5, 0], ["F", "4e", 0, 0, 0.1663]], "relaxed_in": "r²SCAN", "starting_structure": "a calculated one from the Alexandria database"}, "values": {"magnetic_order": "ferromagnetic", "kind_of_order_is_decided_in_this_method": false, "net_moment_μB_per_formula_unit": 6.94, "magnetisation_T": 0.51, "site_moments_μB": {"Eu": 6.65}, "spin_polarisation_at_fermi_level_percent": 89, "list_of_orders": [{"order": "parallel spins", "energy_meV_per_magnetic_atom": 0}, {"order": "spins opposed in none of the Eu–Eu pairs at 4.70 Å and all at 7.87 Å", "energy_meV_per_magnetic_atom": 1.3}, {"order": "spins opposed in half of the Eu–Eu pairs at 4.70 Å and half at 7.87 Å", "energy_meV_per_magnetic_atom": 1.8}, {"order": "spins opposed in all of the Eu–Eu pairs at 4.70 Å and half at 7.87 Å", "energy_meV_per_magnetic_atom": 4.9}]}, "ground_state": {"method": "r²SCAN", "program": "dft", "energy_above_hull_meV_per_atom": 70}, "notes_on_the_results": {"notes": ["By their coarse meshes of k-points, the list's energies can be several meV off.", "The magnetic order is undecided, since the lowest states are too close to rank with confidence. One of them has opposed spins and no net moment, and the values are for another. The pairs that F bridges at over 140° are Eu–F–Eu at 4.70 Å (180°).", "This is the lowest state found from six collinear starts. The list's distances and energies, per Eu, are from rougher runs with fewer k-points, on the structure relaxed from parallel spins. With the full k-points, and relaxed only where that promised a gain, the best other state lies within 0.1 meV per Eu of it.", "r²SCAN puts europium's filled 4f states too high, which often closes a gap, and then makes its magnetic order and spin polarisation unreliable. In that functional the crystal's electrons nearly fill whole bands, so the real one may well be a semiconductor."]}}